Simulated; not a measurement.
{"formula": "W2Mn5AlB2", "space_group": "P4/mbm", "property": "electric field gradients and quadrupole couplings", "method": {"name": "r²SCAN", "program": "dft", "known_error": "In our tests on 74 crystals, none a known magnet or with a U, 83 quadrupole couplings lay typically 10% from the measured ones, but small ones can be far off, and in four salts with nearly degenerate d orbitals Fe's Mössbauer splittings were mostly 1.6 to 3 times too large."}, "notes": ["The gradients are for atoms at rest. Vzz is the tensor's principal value of largest size. A coupling is the size of eQVzz/h, for the isotope's tabulated quadrupole moment Q (Stone, IAEA, INDC(NDS)-0833, 2021). A site's number counts its element's sites in the structure's order.", "Spin–orbit coupling is left out, which can move the gradients at and beside W. In our tests it moved some heavy elements' by next to nothing, and Bi's in Bi₂Se₃ by over half.", "We haven't compared a gradient at W with measurement, so the known error doesn't cover it.", "The gradients are those of the magnetic state, whose order, uneven filling of the orbitals or slight distortion can give a site a gradient or an asymmetry that the structure's symmetry forbids. Where it makes a site's atoms differ, the largest is given. An NQR line leaves out the hyperfine field of that order, which would split it.", "The remaining notes are on the crystal's structure and ground state.", "r²SCAN can give a metal moments that are too large, or that the real one lacks, and can choose the wrong order."], "structure": {"cell": {"a": 8.458, "c": 3.142}, "sites": [["W", "4g", 0.1743, 0.6743, 0], ["Mn", "2c", 0, 0.5, 0.5], ["Mn", "8j", 0.0686, 0.2187, 0.5], ["Al", "2a", 0, 0, 0], ["B", "4g", 0.3794, 0.8794, 0]], "relaxed_in": "r²SCAN", "starting_structure": "a calculated one from the Alexandria database"}, "values": {"sites": {"W": {"Vzz_1e21_V_per_m2": 14.1, "asymmetry": 0.41}, "Mn1": {"Vzz_1e21_V_per_m2": 4.34, "asymmetry": 0.28, "isotope": "55Mn", "quadrupole_coupling_size_MHz": 34.6, "highest_NQR_line_MHz": 10.2}, "Mn2": {"Vzz_1e21_V_per_m2": 2.38, "asymmetry": 0.22, "isotope": "55Mn", "quadrupole_coupling_size_MHz": 19.0, "highest_NQR_line_MHz": 5.64}, "Al": {"Vzz_1e21_V_per_m2": -0.58, "asymmetry": 0.0, "Vzz_axis": "along c", "isotope": "27Al", "quadrupole_coupling_size_MHz": 2.05, "highest_NQR_line_MHz": 0.616}, "B": {"Vzz_1e21_V_per_m2": -0.52, "asymmetry": 0.03, "isotope": "11B", "quadrupole_coupling_size_MHz": 0.509, "highest_NQR_line_MHz": 0.254}}}, "ground_state": {"method": "r²SCAN", "program": "dft", "energy_above_hull_meV_per_atom": 133, "magnetic_order": "ferrimagnetic"}, "notes_on_the_results": {"notes": ["By Löwdin's projections, Al's p orbital along the axis of Vzz holds 0.85 electrons, and the two across it 0.89 each on average. These counts move charge from anions to cations, so they compare only between sites with like neighbours, and to about 0.03 electron. In our tests an imbalance of under 0.2 electron followed the gradient poorly.", "At W, Mn1, Mn2 and B, a coarser mesh of k-points may change the gradient by up to a quarter, or by 0.04 × 10²¹ V/m² where it is small."]}, "run_times": {"this_property": ["r²SCAN single point with electric field gradients, 2 runs (20 atoms, spin-polarised): 75 s (400 k-points) and 2.0 min (832 k-points) on 16 vCPUs (Intel Xeon).", "r²SCAN single point (20 atoms, 400 k-points, spin-polarised): 95 s on 16 vCPUs (Intel Xeon).", "Together these used 78 vCPU-minutes."]}}